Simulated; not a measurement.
{"formula": "Ca2CoIrO6", "space_group": "P2_1/c", "property": "electric field gradients and quadrupole couplings", "method": {"name": "r²SCAN+U (U = 2.3 eV on Co)", "program": "dft", "known_error": "These runs use the DFT code's usual PAW data, as the ground state did."}, "notes": ["The gradients are for atoms at rest. Vzz is the tensor's principal value of largest size. A coupling is the size of eQVzz/h, for the isotope's tabulated quadrupole moment Q (Stone, IAEA, INDC(NDS)-0833, 2021). A site's number counts its element's sites in the structure's order.", "Spin–orbit coupling is left out, which can move the gradients at and beside Ir. In our tests it moved some heavy elements' by next to nothing, and Bi's in Bi₂Se₃ by over half.", "The gradient at Ir depends on how its open d shell is filled, which spin–orbit coupling, left out here, can change. In our tests on four salts of Fe with nearly degenerate d orbitals, the splittings were mostly 1.6 to 3 times too large.", "The remaining notes are on the crystal's structure and ground state.", "With spin–orbit coupling a gap in r²SCAN+U is usually too narrow, so it needn't be nearer the real one than the gap without.", "The magnetic orders were compared without spin–orbit coupling, which is strong on Ir, and can change which is lowest.", "r²SCAN+U can choose the wrong magnetic order, or give one to a crystal that really has none."], "caution": "The crystal's structure or ground state is in some doubt; see the notes after the results.", "structure": {"cell": {"a": 5.358, "b": 5.574, "c": 9.347, "beta": 124.7}, "sites": [["Ca", "4e", 0.2328, 0.0605, 0.7482], ["Co", "2a", 0, 0, 0], ["Ir", "2d", 0.5, 0, 0.5], ["O", "4e", 0.1616, 0.1919, 0.4542], ["O", "4e", 0.2612, 0.7111, 0.4482], ["O", "4e", 0.3517, 0.0298, 0.2575]], "relaxed_in": "r²SCAN+U (U = 2.3 eV on Co)", "starting_structure": "a calculated one from the Materials Project"}, "values": {"sites": {"Ca": {"Vzz_1e21_V_per_m2": -2.31, "asymmetry": 0.26, "isotope": "43Ca", "quadrupole_coupling_size_MHz": 2.28, "highest_NQR_line_MHz": 0.485}, "Co": {"Vzz_1e21_V_per_m2": 9.07, "asymmetry": 0.44, "isotope": "59Co", "quadrupole_coupling_size_MHz": 92.1, "highest_NQR_line_MHz": 19.3}, "Ir": {"Vzz_1e21_V_per_m2": 2.31, "asymmetry": 0.42, "Vzz_axis": "at 59° to its shortest bond (to O)", "isotope": "191Ir", "quadrupole_coupling_size_MHz": 45.5, "highest_NQR_line_MHz": 23.4}, "O1": {"Vzz_1e21_V_per_m2": 8.66, "asymmetry": 0.15, "isotope": "17O", "quadrupole_coupling_size_MHz": 5.36, "highest_NQR_line_MHz": 1.6}, "O2": {"Vzz_1e21_V_per_m2": 8.68, "asymmetry": 0.19, "isotope": "17O", "quadrupole_coupling_size_MHz": 5.37, "highest_NQR_line_MHz": 1.6}, "O3": {"Vzz_1e21_V_per_m2": 9.24, "asymmetry": 0.06, "isotope": "17O", "quadrupole_coupling_size_MHz": 5.72, "highest_NQR_line_MHz": 1.71}}}, "ground_state": {"method": "r²SCAN+U", "program": "dft", "energy_above_hull_meV_per_atom": 7, "magnetic_order": "antiferromagnetic"}, "notes_on_the_results": {"notes": ["By Löwdin's projections in the DFT code, Ir's d orbitals hold 6.58 electrons, and dxy + dx²−y² − (dxz + dyz)/2 − dz² is +0.01, with z along the axis of Vzz. These counts move charge from anions to cations, so they compare only between sites with like neighbours, and to about 0.03 electron. A positive imbalance makes Vzz more positive, but uneven p orbitals, which aren't counted, often outweigh it.", "The gradient at Ir is less sure than the known error says.", "The gradients are those of the magnetic state, whose order, uneven filling of the orbitals or slight distortion can give a site a gradient or an asymmetry that the structure's symmetry forbids. Where it makes a site's atoms differ, the largest is given. Vzz runs from −2.31 to −2.10 at Ca and from +8.36 to +8.68 at O2. An NQR line leaves out the hyperfine field of that order, which would split it.", "The remaining notes are on the crystal's structure and ground state.", "In its magnetic order, a distortion shifts atoms by up to 0.02 Å, which is averaged out in the structure that is given.", "The electrons with a U may settle in several states, and this is the lowest that a search found in this cell.", "The ground state's band edges weren't searched for again with spin–orbit coupling, so its gap with that may be too wide.", "The crystal has moments on Ir, which has no U, and in our tests on such compounds the gap in r²SCAN+U was typically a third of HSE06's."]}, "run_times": {"this_property": ["r²SCAN+U single point with electric field gradients (40 atoms, 96 k-points, spin-polarised): 9.0 min on 16 vCPUs (Intel Xeon).", "r²SCAN+U single point (40 atoms, 96 k-points, spin-polarised): 4.1 min on 16 vCPUs (AMD EPYC).", "Together these used 3.5 vCPU-hours."]}}